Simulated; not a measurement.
{"formula": "C12H16N2O4Se", "space_group": "C2", "property": "band gap", "method": {"name": "HSE06, without phonons or spin–orbit coupling, but for the values that name the coupling", "program": "dft", "known_error": "In our tests on crystals of molecules or rare-gas atoms, HSE06's gap was 2 to 4.6 eV narrower than our G₀W₀'s and 3.8 narrower than one measured band gap, though 0.3 above one edge of absorption."}, "notes": ["Coordinates of k are in the reciprocal axes of the conventional cell."], "values": {"band_gap_eV": 5.16, "gap_type": "direct", "valence_top_at": "zone-boundary point k = (1, 0, 0)", "conduction_bottom_at": "zone-boundary point k = (1, 0, 0)", "least_direct_gap_eV": 5.16, "band_gap_with_spin_orbit_eV": 5.16}, "structure": {"cell": {"a": 29.053, "b": 6.192, "c": 7.432, "beta": 94.33}, "sites": [["C", "4c", 0.0295, 0, 0.302], ["C", "4c", 0.0508, 0.1832, 0.2392], ["C", "4c", 0.0551, 0.5916, 0.8368], ["C", "4c", 0.056, 0.8328, 0.3803], ["C", "4c", 0.0751, 0.4091, 0.7658], ["C", "4c", 0.0828, 0.7624, 0.9014], ["C", "4c", 0.0987, 0.2007, 0.2548], ["C", "4c", 0.1038, 0.8482, 0.3964], ["C", "4c", 0.1228, 0.3957, 0.7615], ["C", "4c", 0.1247, 0.0327, 0.3336], ["C", "4c", 0.1305, 0.752, 0.8954], ["C", "4c", 0.1498, 0.5678, 0.8265], ["H", "4c", 0.0078, 0.9861, 0.7096], ["H", "4c", 0.018, 0.6026, 0.8407], ["H", "4c", 0.0304, 0.3129, 0.1759], ["H", "4c", 0.0396, 0.6893, 0.4296], ["H", "4c", 0.0538, 0.2767, 0.7128], ["H", "4c", 0.0674, 0.9044, 0.9576], ["H", "4c", 0.1158, 0.3425, 0.2053], ["H", "4c", 0.1251, 0.7189, 0.4562], ["H", "4c", 0.1393, 0.2537, 0.7099], ["H", "4c", 0.1525, 0.8844, 0.9425], ["H", "4c", 0.1875, 0.0476, 0.4876], ["H", "4c", 0.1869, 0.1811, 0.2861], ["H", "4c", 0.1902, 0.9155, 0.2879], ["H", "4c", 0.209, 0.5254, 0.6911], ["H", "4c", 0.2125, 0.4284, 0.9055], ["H", "4c", 0.2163, 0.6889, 0.8691], ["O", "4c", 0.2062, 0.0356, 0.7003], ["O", "4c", 0.213, 0.5268, 0.4665], ["O", "4c", 0.2194, 0.3327, 0.148], ["O", "4c", 0.2202, 0.7646, 0.1669], ["N", "4c", 0.1743, 0.0468, 0.3509], ["N", "4c", 0.1996, 0.5515, 0.8217], ["Se", "4c", 0.2369, 0.5419, 0.2743]], "relaxed_in": "r²SCAN+rVV10", "starting_structure": "a measured one from the Crystallography Open Database"}, "ground_state": {"method": "r²SCAN+rVV10", "program": "dft", "energy_above_hull_meV_per_atom": 235, "band_gap_eV": 4.26, "magnetic_order": "none"}, "notes_on_the_results": {"notes": ["Spin–orbit coupling doesn't change the gap in r²SCAN on this structure, and so is taken not to change HSE06's."]}, "run_times": {"this_property": ["HSE06 single point with band energies (70 atoms, 9 k-points, bands at 5 k-points): 71 s on 16 vCPUs (Intel Xeon).", "r²SCAN single point, 2 runs (70 atoms): 15 s (15 k-points) and 19 s (64 k-points) on 16 vCPUs.", "r²SCAN single point with band energies, 2 runs (70 atoms, 15 k-points): 34 s (bands at 44 k-points) and 38 s (bands at 5 k-points) on 16 vCPUs.", "r²SCAN+SOC single point with band energies (70 atoms, 15 k-points, with a search for the band edges over many further k-points): 4.7 min on 16 vCPUs (Intel Xeon).", "Together these used 2.0 vCPU-hours.", "Of these, the runs added for a study of the band edges with spin–orbit coupling (methods run: r²SCAN, r²SCAN+SOC) used 1.7 vCPU-hours.", "A calculation may also rest on runs that weren't added for it."]}}